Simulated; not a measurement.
{"film": "amorphous In–Ga–Zn oxide (In:Ga:Zn = 1:4:1)", "defect": "an oxygen vacancy", "method": "Plane-wave PAW DFT in VASP 6.6.1, with the potentials In_d, Ga_d_GW, Zn, O and H, at 450 eV, in a periodic amorphous cell of about 72 metal atoms, made self-consistent at the one k-point (¼, ¼, ¼). Each run begins with a rough one in PBEsol, which in a charged cell gives a BRMIX warning, as it starts from neutral atoms. Every run is a single point at a structure that r²SCAN relaxed in our DFT code, in a cell that a learned potential had quenched. A defect's structure is a minimum from a search about one site. It needn't be the lowest there, nor its charge the stable one. The cell has one defect for about 100 O, and a uniform background cancels any charge. Its O are matched to the perfect film's by the least movement, which also names any vacant site, and a distance from the defect is from the nearest of that site and its H. r²SCAN and LAK are meta-GGAs, and HSE06 is a screened hybrid. A hyperfine coupling, as ESR or ENDOR sees it, is between the cell's one unpaired electron and a nucleus, with the atoms at rest, scalar relativity and no spin–orbit coupling. It has an isotropic (Fermi contact) part and a dipolar one, and its principal values include both. The core's polarisation is included for O, and left out for the metals. The nuclear g-factors are 5.586 for ¹H, −0.758 for ¹⁷O, 1.231 for ¹¹⁵In, 1.344 for ⁶⁹Ga and 0.350 for ⁶⁷Zn, from PySCF's table. An atom's spin is that within its own sphere, so the atoms' spins add up to less than one, and H's small sphere holds only about 37% of a neutral H atom's. The spread is the share of the atoms over which the spin lies, by the participation ratio of their spins' sizes. The pattern's standard deviation is that in field of all the ESR lines together, resolved splittings included, from the couplings of all the cell's In, Ga and H, taken as those isotopes, over all directions, at a g of 2 and in a much greater field. It isn't one line's width, and where one nucleus gives most of it, ESR may see separate lines. In, Ga and Zn count as bonded to O within 2.65, 2.35 and 2.5 Å, and to H within 2.45, 2.2 and 2.25, and H to O within 1.3.", "film's_making": "The film is modelled by 8 cubic, periodic and stoichiometric cells of 174 atoms, with no surface and no hydrogen of their own. A learned potential cooled each from a melt, at 10 K/ps from 1,900 to 700 K, at no pressure. r²SCAN relaxed the cells to zero pressure, though a cube keeps a shear stress of about 1 GPa, and aged them: it put a vacancy (neutral, and +2) or a proton at each O, or a hydride beside each metal atom, relaxed, undid that and relaxed again, and kept any form that was over 0.04 eV lower with no O–O or metal–metal bond. A wider search can still find lower ones. A sputtered or ALD film isn't made so, and its structure may differ.", "known_errors": "Such a form is almost never the stable one, and many sites have none. Of about 2,100, 99% lay over the mean of the two neighbouring charges in HSE06, and a neutral H atom by 1.7 to 3.2 eV. In eight small radicals in r²SCAN, each element's largest principal values were on average within 3% of those of PySCF with all electrons. In another, whose spin lies in a p orbital of O, r²SCAN's isotropic part there was 50% too large, and HSE06's 4%. At a Zn with spin in its d shell, the core's term that is left out can exceed the isotropic coupling. In six defects' cells in r²SCAN, four k-points moved the largest isotropic coupling by at most 3%, though in three the gap closed, so a larger cell, which wasn't tried, might not hold the electron so. LAK's and HSE06's values are at r²SCAN's structure, and would differ at their own. No second code has repeated a film.", "lab_check": "Against the largest principal values at ten nuclei, of interstitial Zn in ZnSe, H in CaF₂, muonium in MgO and the radicals ZnH, GaO and InO, HSE06's median miss was 5%, with eight within 30%, which passes our bars of 15% and three quarters. r²SCAN's was 5%, and LAK's 6%. But the only Ga and In among them, in GaO and InO, were 46 and 68% too small in HSE06, 30 and 44% in r²SCAN, and 10 and 12% in LAK. We found no measured coupling of a vacancy, or in a film.", "series": "Hyperfine couplings: oxygen vacancies in amorphous In–Ga–Zn oxide (In:Ga:Zn = 1:4:1)", "cell": {"name": "cell 2, site 75", "atoms_with_no_defect": "In12 Ga48 Zn12 O102", "side_Å": 12.82, "film's_density_g/cm³": 5.53}, "charge": "+1", "metals_about_the_vacant_site_in_the_perfect_film": "InGa2", "atoms_within_4_Å_of_the_defect_or_described_below,_by_their_numbers_in_this_cell,_xyz_in_Å": "the vacant site: 0.00 0.00 0.00; Ga 27: -1.19 -0.75 0.65; Ga 46: 1.58 -0.86 -0.18; O 101: -1.85 -0.27 -1.03; In 11: -0.09 1.34 -1.80; O 146: 1.58 0.03 -1.81; O 114: 1.00 2.33 -0.34; O 112: -2.26 0.46 1.46; O 148: 1.14 -2.60 -0.58; O 88: -1.08 -2.39 1.34; O 126: 2.93 0.26 0.42; Ga 55: 2.77 1.85 -0.66; In 6: -3.05 1.50 -0.20; O 124: -1.93 2.50 -1.66; Ga 54: -2.22 -0.83 -2.78; Ga 37: 0.31 -3.64 0.99; O 98: -1.28 0.63 -3.51; O 143: 1.28 -0.08 3.67; O 96: -1.33 3.16 1.97; O 119: 1.90 -2.96 1.83; In 9: 0.42 3.82 0.99; In 3: -1.86 -3.06 3.28", "about_this_form": ["A wider search in r²SCAN has since found a lower form at this site and charge."], "electrons": "one more than O²⁻, OH⁻, H⁻ and H₂ need", "spin's_spread": {"r²SCAN": 0.047, "LAK": 0.048, "HSE06": 0.042}, "atom_with_the_most_spin_in_its_sphere": {"r²SCAN": "Ga 46", "LAK": "Ga 46", "HSE06": "Ga 46"}, "nuclei,_which_are_any_H_and_the_atoms_with_the_most_spin_or_contact_density": [{"nucleus": "⁶⁹Ga of atom 46", "neighbours": "O at 1.84, 1.86 and 1.86 Å; nearest metal Ga at 2.90 Å", "from_the_defect_Å": 1.81, "in_the_perfect_film": "O at 1.84, 1.84, 1.86 and 1.89 Å; nearest metal Ga at 2.92 Å", "moved_from_there_Å": 0.14, "spin_in_s,_p_and_d": {"r²SCAN": "0.049 0.080 0.017", "LAK": "0.048 0.077 0.017", "HSE06": "0.050 0.082 0.018"}, "isotropic_coupling_MHz": {"r²SCAN": 929, "LAK": 902, "HSE06": 923}, "principal_values_MHz": {"r²SCAN": [870, 877, 1039], "LAK": [841, 847, 1018], "HSE06": [863, 869, 1036]}}, {"nucleus": "⁶⁹Ga of atom 27", "neighbours": "O at 1.78, 1.81 and 1.87 Å; nearest metal Ga at 2.90 Å", "from_the_defect_Å": 1.55, "in_the_perfect_film": "O at 1.79, 1.83, 1.83 and 1.87 Å; nearest metal In at 2.89 Å", "moved_from_there_Å": 0.35, "spin_in_s,_p_and_d": {"r²SCAN": "0.042 0.073 0.019", "LAK": "0.041 0.070 0.018", "HSE06": "0.043 0.076 0.020"}, "isotropic_coupling_MHz": {"r²SCAN": 784, "LAK": 762, "HSE06": 787}, "principal_values_MHz": {"r²SCAN": [727, 735, 891], "LAK": [702, 709, 874], "HSE06": [728, 735, 896]}}, {"nucleus": "¹⁷O of atom 88", "neighbours_(and_how_many_O_each_metal_has)": "Ga at 1.78 Å (3 O), Ga at 1.90 Å (5 O), In at 2.20 Å (5 O)", "from_the_defect_Å": 2.95, "in_the_perfect_film": "Ga at 1.79 Å (4 O), Ga at 1.88 Å (5 O), In at 2.18 Å (5 O)", "moved_from_there_Å": 0.04, "spin_in_s,_p_and_d": {"r²SCAN": "0.004 0.074 0.000", "LAK": "0.004 0.076 0.000", "HSE06": "0.004 0.070 0.000"}, "isotropic_coupling_MHz": {"r²SCAN": -35.6, "LAK": -38.4, "HSE06": -33.2}, "principal_values_MHz": {"r²SCAN": [-20.3, -20.7, -65.7], "LAK": [-23.7, -24.1, -67.3], "HSE06": [-18.4, -18.9, -62.1]}}, {"nucleus": "¹⁷O of atom 148", "neighbours_(and_how_many_O_each_metal_has)": "Ga at 1.84 Å (3 O), Ga at 1.84 Å (4 O), Ga at 2.06 Å (5 O)", "from_the_defect_Å": 2.89, "in_the_perfect_film": "Ga at 1.82 Å (4 O), Ga at 1.84 Å (4 O), Ga at 2.11 Å (5 O)", "moved_from_there_Å": 0.12, "spin_in_s,_p_and_d": {"r²SCAN": "0.005 0.046 0.000", "LAK": "0.006 0.048 0.000", "HSE06": "0.006 0.045 0.000"}, "isotropic_coupling_MHz": {"r²SCAN": -48.0, "LAK": -50.0, "HSE06": -47.9}, "principal_values_MHz": {"r²SCAN": [-38.0, -38.7, -67.4], "LAK": [-40.5, -40.8, -68.7], "HSE06": [-37.9, -38.7, -66.9]}}, {"nucleus": "¹¹⁵In of atom 3", "neighbours": "O at 2.06, 2.11, 2.14, 2.20 and 2.24 Å; nearest metal Zn at 2.94 Å", "from_the_defect_Å": 4.86, "in_the_perfect_film": "O at 2.06, 2.11, 2.14, 2.18 and 2.25 Å; nearest metal Zn at 2.94 Å", "moved_from_there_Å": 0.02, "spin_in_s,_p_and_d": {"r²SCAN": "0.002 0.001 0.001", "LAK": "0.001 0.001 0.001", "HSE06": "0.001 0.001 0.001"}, "isotropic_coupling_MHz": {"r²SCAN": 48.3, "LAK": 39.6, "HSE06": 39.8}, "principal_values_MHz": {"r²SCAN": [45.9, 46.6, 52.4], "LAK": [37.3, 37.8, 43.7], "HSE06": [37.5, 37.9, 43.9]}}, {"nucleus": "¹¹⁵In of atom 11", "neighbours": "O at 2.08, 2.10, 2.12, 2.18, 2.21 and 2.51 Å; nearest metal Ga at 2.80 Å", "from_the_defect_Å": 2.24, "in_the_perfect_film": "O at 2.08, 2.13, 2.15, 2.21, 2.21 and 2.25 Å; nearest metal Ga at 2.82 Å", "moved_from_there_Å": 0.18, "spin_in_s,_p_and_d": {"r²SCAN": "-0.002 -0.002 0.001", "LAK": "-0.002 -0.002 0.001", "HSE06": "-0.002 -0.002 0.001"}, "isotropic_coupling_MHz": {"r²SCAN": -42.9, "LAK": -42.2, "HSE06": -38.9}, "principal_values_MHz": {"r²SCAN": [-41.9, -42.6, -44.2], "LAK": [-41.0, -42.0, -43.5], "HSE06": [-37.1, -39.0, -40.4]}}], "ESR_pattern's_standard_deviation_mT": {"whole": {"r²SCAN": 49.5, "LAK": 48.0, "HSE06": 49.2}, "without_the_nucleus_that_adds_most": {"r²SCAN": 32.6, "LAK": 31.5, "HSE06": 32.5}}, "run_times": ["r²SCAN single point with spin, and hyperfine couplings, in VASP (173 atoms): 1,867 s on 16 vCPUs (AMD EPYC).", "LAK single point with spin, and hyperfine couplings, in VASP (173 atoms): 2,213 s on 16 vCPUs (Intel Xeon).", "HSE06 single point with spin, and hyperfine couplings, in VASP (173 atoms): 2,585 s on 32 vCPUs (AMD EPYC)."]}